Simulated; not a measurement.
{"formula": "C15H12ClNO5", "space_group": "P-1", "property": "spin–orbit splittings at the band edges", "method": {"name": "r²SCAN with spin–orbit coupling", "program": "dft", "known_error": "In our tests on 11 semiconductors with no atom heavier than tellurium, r²SCAN's split-off energies were typically 5% under the measured ones (in Carrier and Wei, arXiv:cond-mat/0403409), while its gaps are usually too narrow, and its spin splittings have had only one test against measurement (Sakano et al., arXiv:1205.3005)."}, "notes": ["The bands, and so the gap, were made self-consistent with spin–orbit coupling, with no atom moved.", "The crystal has an inversion, which with time reversal keeps every level twofold, so no band's spins are split.", "Coordinates of k are in the reciprocal axes of the conventional cell.", "The remaining notes are on the crystal's structure and ground state.", "In a crystal of molecules, the gap in r²SCAN+rVV10 was typically 35 to 45% narrower than by G₀W₀ in our tests."], "values": {"r²SCAN_gap_without_the_coupling_eV": 2.57, "r²SCAN_gap_with_the_coupling_eV": 2.57, "valence_top_at": "near k = (0.48, 0.38, 0.04)", "conduction_bottom_at": "zone-boundary point k = (0.5, 0.5, 0)", "valence_spin_splitting_meV": 0, "valence_spin_splitting_coefficient_α_eV_Å": 0, "conduction_spin_splitting_meV": 0, "conduction_spin_splitting_coefficient_α_eV_Å": 0}, "structure": {"cell": {"a": 5.744, "b": 10.329, "c": 11.813, "alpha": 83.31, "beta": 78.29, "gamma": 81.42}, "sites": [["C", "2i", 0.0184, 0.3629, 0.2506], ["C", "2i", 0.0323, 0.5742, 0.3429], ["C", "2i", 0.0531, 0.9977, 0.1818], ["C", "2i", 0.0639, 0.2239, 0.8992], ["C", "2i", 0.0609, 0.7697, 0.4312], ["C", "2i", 0.1524, 0.4706, 0.2663], ["C", "2i", 0.1595, 0.8194, 0.0551], ["C", "2i", 0.1676, 0.0465, 0.7782], ["C", "2i", 0.1782, 0.2276, 0.5132], ["C", "2i", 0.1649, 0.6713, 0.3597], ["C", "2i", 0.2078, 0.422, 0.6017], ["C", "2i", 0.212, 0.9306, 0.0974], ["C", "2i", 0.2293, 0.1554, 0.8172], ["C", "2i", 0.3118, 0.3231, 0.5299], ["C", "2i", 0.3472, 0.7613, 0.9604], ["H", "2i", 0.0423, 0.6901, 0.6657], ["H", "2i", 0.0998, 0.0813, 0.2152], ["H", "2i", 0.1415, 0.5971, 0.7848], ["H", "2i", 0.1347, 0.2957, 0.1927], ["H", "2i", 0.1648, 0.8444, 0.4438], ["H", "2i", 0.2613, 0.1509, 0.4572], ["H", "2i", 0.3139, 0.4953, 0.6152], ["H", "2i", 0.3502, 0.6669, 0.3155], ["H", "2i", 0.3838, 0.9645, 0.0636], ["H", "2i", 0.4028, 0.1871, 0.7833], ["H", "2i", 0.498, 0.3191, 0.4869], ["H", "2i", 0.4795, 0.604, 0.8866], ["O", "2i", 0.2823, 0.8861, 0.6502], ["O", "2i", 0.3514, 0.6348, 0.9536], ["O", "2i", 0.3628, 0.4748, 0.2176], ["O", "2i", 0.4592, 0.9852, 0.3393], ["O", "2i", 0.4848, 0.8295, 0.8967], ["N", "2i", 0.3431, 0.9773, 0.6901], ["Cl", "2i", 0.1528, 0.3607, 0.9403]], "relaxed_in": "r²SCAN+rVV10", "starting_structure": "a measured one from the Crystallography Open Database"}, "ground_state": {"method": "r²SCAN+rVV10", "program": "dft", "energy_above_hull_meV_per_atom": 336, "magnetic_order": "none"}, "notes_on_the_results": {"notes": ["Without the coupling, neither edge is a threefold level that lies clear of the other bands, so no split-off energy is given."]}, "run_times": {"this_property": ["r²SCAN single point, 2 runs (68 atoms): 8 s (16 k-points) and 16 s (72 k-points) on 16 vCPUs (AMD EPYC).", "r²SCAN single point with band energies, 3 runs (68 atoms, 16 k-points): from 18 s (bands at 45 k-points) to 87 s (bands at 55 k-points) on 16 vCPUs, summing to 2.2 min.", "r²SCAN+SOC single point with band energies (68 atoms, 16 k-points, with a search for the band edges over many further k-points): 66 s on 16 vCPUs (Intel Xeon).", "Together these used 60 vCPU-minutes."]}}